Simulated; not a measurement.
{"material": "amorphous SiO₂/largely crystalline HfO₂ with an oxide layer of 50% Ag and 50% Tl", "family": "dipole layers between amorphous silica and largely crystalline hafnia", "design": {"dopant": "Ag", "codopant": "Tl", "share": 50}, "added_cations_1e14_per_cm2": {"Ag": 3.63, "Tl": 3.63}, "method": "Learned potentials made this structure. NEP89 quenched the two films, and PET-MAD relaxed them, and then, with every mass set to 25 u, melted the middle of the stack at 5000 K, held it at 3200 K for 4.5 ps, cooled it to 1400 K in 9 ps and then to 100 K, and relaxed it. r²SCAN at 500 eV (PAW, Γ point, dipole correction) then relaxed it for up to 12 steps, towards 0.12 eV/Å. Atoms tagged 0 stayed where the potentials put them, and those tagged 2 moved as one body. The undoped stacks' and crystalline oxides' values were calculated beforehand in the DFT code, with the same PAW files. A threshold shift is the vacuum step of a blank, which is the same stack with a layer of HfO₂, less this stack's.", "check_against_measurements": "This method missed its check: for six elements, differences between mean shifts were 0.32 V off, where 0.25 was allowed and predicting no change gives 0.44. That supports a large change's direction, and not its size. The other quantities are unchecked. No measured shift was compared for Ag. No measured shift was compared for Tl.", "limits": "There is no silicon channel, gate metal or fixed charge, and the layer was put at the interface by hand. The potentials have no explicit long-range electrostatics. PET-MAD's energies favour large dipoles more than r²SCAN's do, so it probably exaggerates differences between layers. The slab's free faces can set its gap. The melt's height is fixed by an assumed volume for each oxide, which the added thickness mostly repeats.", "note": "This is one small glass. Its step scatters from glass to glass by 0.6 to 1.2 V, depending on the layer, so only the mean of many is a prediction. A state's shares are as the DFT code divides it among the atoms, and another division would give other shares.", "zero_of_the_shifts": "The blank only adds HfO₂ to HfO₂, which should shift nothing, yet its vacuum step lies 0.26 ± 0.05 V from that of the stack with no layer, for an unknown cause. So the zero of these shifts is unsure by about that much, and those from the blank were mostly more negative than the measured ones.", "threshold_shift_of_all_cells_V": {"mean": -0.949, "standard_error": 0.081, "cells": 123, "mean_from_the_stack_with_no_layer": -0.672}, "r2SCAN": {"vacuum_step_hafnia_less_silica_eV": -0.743, "slab_gap_eV": 2.516, "highest_filled_state_shares": {"O": 0.45, "Si": 0.0, "Hf": 0.04, "Tl": 0.01, "Ag": 0.5}, "lowest_empty_state_shares": {"O": 0.33, "Si": 0.02, "Hf": 0.1, "Tl": 0.4, "Ag": 0.15}, "threshold_shift_V": -1.152, "largest_force_left_eV_per_angstrom": 0.082, "dopants": {"Ag": {"effective_coordination_number": 2.33, "oxygen_bond_angstrom": 2.15, "share_of_its_oxygens_on_Si": 0.33, "share_of_its_oxygens_on_Hf": 0.67}, "Tl": {"effective_coordination_number": 3.59, "oxygen_bond_angstrom": 2.717, "share_of_its_oxygens_on_Si": 0.67, "share_of_its_oxygens_on_Hf": 0.33}}, "Si_O_Si_bridges": 45, "oxygens_on_one_Si": 6, "O_O_bonds": 0}, "structure_from_the_learned_potentials": {"cell_angstrom": [10.5, 10.5, 29.0], "elements": "O O O O Si Si O Si Si Si Si O O Si O O O O Si O O O Si O O O Si Si O Si Si Si Si O O O O Si O O O Si O Si O O O O Si O O O O O O Si Si O Si O O O O O Si O O O O Si O O Hf O O O O O O O O O O O O O O Hf O Hf O Hf O O Hf O O O O O Hf Hf O Hf O O O O O Hf O Hf Hf Hf O Hf O Hf O Hf O O O O O O Hf Hf Hf O Hf O O O Hf Hf Hf O O O O Hf Hf O Tl O O O Ag Tl Tl Ag Tl O Ag Ag", "tags": "111001101011111101001001001001000101011101111011100000110100111010100101112111121122211222112212121121212222222112221212121211122212112121121112111111111111", "positions_angstrom": [[1.823, 2.158, 12.735], [1.112, 5.214, 11.242], [1.374, 7.196, 15.452], [1.158, 9.436, 7.359], [10.282, 9.322, 8.166], [7.775, 7.072, 11.645], [4.117, 8.895, 12.919], [3.871, 9.848, 6.674], [1.376, 1.878, 11.243], [7.702, 5.45, 6.625], [4.464, 0.024, 9.362], [4.097, 7.152, 10.877], [1.966, 2.968, 10.192], [10.345, 5.35, 12.254], [6.374, 10.001, 11.97], [10.272, 1.954, 10.892], [6.388, 6.367, 6.426], [4.072, 10.418, 10.906], [8.786, 3.986, 9.018], [4.925, 8.612, 6.504], [10.291, 4.449, 9.235], [4.45, 1.598, 8.995], [5.206, 7.167, 7.187], [10.124, 10.116, 12.083], [5.641, 7.363, 8.752], [8.546, 9.056, 5.586], [3.233, 7.792, 12.093], [4.771, 2.083, 7.482], [7.656, 3.997, 5.891], [1.262, 4.388, 9.854], [1.164, 9.407, 5.748], [3.706, 4.853, 8.082], [9.131, 0.048, 5.989], [4.756, 5.003, 9.362], [3.899, 6.18, 7.146], [8.042, 3.551, 10.4], [9.299, 10.493, 7.618], [8.087, 3.329, 12.033], [8.252, 0.351, 10.308], [7.452, 7.454, 13.174], [9.624, 7.906, 7.705], [0.833, 9.585, 11.059], [0.568, 5.611, 13.681], [9.232, 0.876, 11.475], [6.004, 9.965, 9.317], [0.422, 7.996, 5.339], [1.717, 0.379, 10.717], [6.567, 6.158, 10.989], [5.293, 6.409, 10.02], [3.931, 3.467, 7.25], [6.352, 2.299, 7.35], [4.395, 0.877, 6.439], [0.125, 0.099, 5.282], [2.744, 9.601, 5.489], [1.79, 8.424, 11.643], [4.8, 10.265, 12.338], [9.46, 7.758, 6.069], [7.801, 8.329, 10.608], [7.792, 2.586, 6.696], [8.871, 6.288, 5.849], [9.461, 4.04, 12.561], [6.771, 3.825, 12.755], [8.308, 1.734, 12.492], [8.246, 1.367, 5.706], [7.089, 9.761, 10.5], [8.867, 2.793, 7.907], [4.625, 0.952, 13.38], [2.251, 5.004, 8.781], [7.91, 5.144, 8.231], [1.945, 6.173, 14.372], [3.472, 9.816, 8.261], [0.063, 9.151, 9.727], [9.944, 4.417, 19.588], [0.496, 1.499, 17.765], [1.48, 9.526, 23.715], [0.276, 6.288, 19.372], [8.479, 0.625, 18.065], [8.315, 5.965, 19.966], [6.027, 1.082, 18.894], [6.722, 6.027, 23.718], [3.051, 9.469, 20.072], [2.946, 5.18, 15.214], [1.794, 7.775, 21.898], [9.538, 9.53, 23.666], [9.534, 6.035, 23.673], [8.545, 2.486, 20.031], [3.645, 4.108, 17.835], [5.575, 0.778, 23.287], [4.325, 4.285, 21.705], [8.167, 6.031, 22.196], [8.107, 9.454, 20.146], [1.937, 2.742, 18.352], [4.324, 0.778, 21.7], [7.05, 4.28, 21.902], [3.897, 7.702, 19.416], [7.049, 0.779, 21.902], [3.171, 5.926, 20.126], [4.28, 6.038, 23.663], [6.072, 5.776, 16.386], [0.893, 4.406, 17.826], [5.578, 4.279, 23.29], [7.389, 2.462, 18.201], [7.048, 7.78, 21.905], [4.526, 4.438, 19.658], [1.798, 0.778, 21.898], [9.577, 0.779, 21.712], [9.536, 2.529, 23.667], [6.723, 9.53, 23.718], [1.795, 4.282, 21.893], [2.912, 9.527, 22.182], [4.281, 9.53, 23.655], [7.108, 9.707, 18.544], [9.992, 0.988, 19.504], [0.332, 0.777, 23.293], [9.576, 4.282, 21.713], [5.574, 7.779, 23.291], [0.672, 2.741, 19.941], [0.333, 4.278, 23.294], [9.284, 6.422, 11.63], [0.33, 7.776, 23.296], [0.179, 9.685, 19.865], [1.479, 6.024, 23.716], [3.113, 1.048, 17.884], [1.479, 2.531, 23.709], [2.995, 7.099, 17.667], [3.428, 2.589, 19.972], [4.107, 5.689, 16.774], [2.915, 6.029, 22.185], [8.165, 9.529, 22.194], [4.282, 2.53, 23.654], [7.411, 5.838, 18.066], [6.723, 2.529, 23.714], [8.668, 4.125, 18.055], [5.338, 6.311, 18.8], [8.167, 2.529, 22.193], [9.661, 8.012, 19.527], [2.914, 2.531, 22.18], [6.291, 4.026, 18.893], [7.849, 7.887, 18.115], [9.577, 7.776, 21.712], [0.113, 8.28, 17.742], [0.64, 6.485, 17.225], [4.171, 0.569, 19.447], [4.324, 7.778, 21.702], [2.277, 0.742, 14.568], [7.211, 2.525, 16.262], [5.162, 9.196, 18.722], [2.92, 6.654, 13.169], [6.566, 4.724, 14.624], [4.162, 3.624, 12.353], [9.658, 3.222, 15.659], [6.034, 1.776, 14.749], [7.162, 9.341, 14.609], [9.239, 6.089, 16.697], [8.572, 6.74, 14.844], [1.579, 9.876, 17.492]]}, "structure_after_r2SCAN": {"cell_angstrom": [10.5, 10.5, 29.0], "elements": "O O O O Si Si O Si Si Si Si O O Si O O O O Si O O O Si O O O Si Si O Si Si Si Si O O O O Si O O O Si O Si O O O O Si O O O O O O Si Si O Si O O O O O Si O O O O Si O O Hf O O O O O O O O O O O O O O Hf O Hf O Hf O O Hf O O O O O Hf Hf O Hf O O O O O Hf O Hf Hf Hf O Hf O Hf O Hf O O O O O O Hf Hf Hf O Hf O O O Hf Hf Hf O O O O Hf Hf O Tl O O O Ag Tl Tl Ag Tl O Ag Ag", "tags": "111001101011111101001001001001000101011101111011100000110100111010100101112111121122211222112212121121212222222112221212121211122212112121121112111111111111", "positions_angstrom": [[1.832, 2.114, 12.74], [1.064, 5.207, 11.256], [1.089, 7.419, 15.373], [1.158, 9.436, 7.359], [10.282, 9.322, 8.166], [7.761, 7.143, 11.589], [4.144, 8.847, 12.881], [3.871, 9.848, 6.674], [1.384, 1.894, 11.24], [7.702, 5.45, 6.625], [4.455, 0.028, 9.36], [4.005, 7.1, 10.862], [1.989, 2.998, 10.218], [10.256, 5.387, 12.213], [6.382, 10.049, 11.919], [10.282, 2.013, 10.884], [6.388, 6.367, 6.426], [4.057, 10.392, 10.899], [8.786, 3.986, 9.018], [4.925, 8.612, 6.504], [10.296, 4.437, 9.221], [4.45, 1.598, 8.995], [5.206, 7.167, 7.187], [10.098, 10.176, 12.055], [5.641, 7.363, 8.752], [8.546, 9.056, 5.586], [3.189, 7.79, 12.089], [4.771, 2.083, 7.482], [7.656, 3.997, 5.891], [1.259, 4.401, 9.861], [1.164, 9.407, 5.748], [3.706, 4.853, 8.082], [9.131, 0.048, 5.989], [4.759, 5.003, 9.356], [3.899, 6.18, 7.146], [8.014, 3.562, 10.384], [9.299, 10.493, 7.618], [8.009, 3.362, 12.022], [8.25, 0.403, 10.257], [7.522, 7.629, 13.094], [9.624, 7.906, 7.705], [0.814, 9.622, 11.041], [0.399, 5.734, 13.646], [9.219, 0.942, 11.422], [5.996, 9.992, 9.274], [0.422, 7.996, 5.339], [1.691, 0.409, 10.661], [6.517, 6.226, 11.014], [5.255, 6.419, 10.022], [3.931, 3.467, 7.25], [6.352, 2.299, 7.35], [4.395, 0.877, 6.439], [0.125, 0.099, 5.282], [2.744, 9.601, 5.489], [1.769, 8.48, 11.647], [4.807, 10.231, 12.325], [9.46, 7.758, 6.069], [7.795, 8.373, 10.521], [7.792, 2.586, 6.696], [8.871, 6.288, 5.849], [9.37, 4.088, 12.553], [6.678, 3.822, 12.737], [8.28, 1.763, 12.452], [8.246, 1.367, 5.706], [7.088, 9.805, 10.447], [8.867, 2.793, 7.907], [4.584, 0.896, 13.382], [2.251, 5.004, 8.781], [7.91, 5.144, 8.231], [1.724, 6.34, 14.379], [3.472, 9.816, 8.261], [0.045, 9.152, 9.726], [9.622, 4.657, 19.56], [0.164, 1.726, 17.74], [1.147, 9.756, 23.69], [-0.03, 6.532, 19.35], [8.138, 0.862, 18.044], [8.005, 6.199, 19.916], [5.69, 1.31, 18.902], [6.389, 6.257, 23.692], [2.698, 9.695, 20.036], [2.63, 5.351, 15.303], [1.461, 8.005, 21.873], [9.204, 9.76, 23.64], [9.201, 6.265, 23.647], [8.2, 2.715, 20.013], [3.332, 4.325, 17.831], [5.242, 1.008, 23.261], [3.992, 4.515, 21.68], [7.834, 6.261, 22.17], [7.761, 9.686, 20.116], [1.614, 2.972, 18.341], [3.991, 1.008, 21.675], [6.717, 4.51, 21.877], [3.547, 7.938, 19.387], [6.716, 1.009, 21.876], [2.86, 6.155, 20.103], [3.947, 6.268, 23.638], [5.802, 5.899, 16.335], [0.569, 4.639, 17.821], [5.246, 4.509, 23.264], [7.037, 2.691, 18.216], [6.716, 8.009, 21.879], [4.202, 4.662, 19.647], [1.465, 1.008, 21.873], [9.244, 1.009, 21.686], [9.203, 2.759, 23.641], [6.39, 9.76, 23.692], [1.462, 4.512, 21.867], [2.579, 9.757, 22.156], [3.948, 9.76, 23.63], [6.77, 9.936, 18.516], [9.646, 1.214, 19.486], [-0.001, 1.007, 23.268], [9.243, 4.512, 21.688], [5.241, 8.009, 23.265], [0.338, 2.963, 19.916], [-0.0, 4.508, 23.268], [9.234, 6.431, 11.507], [-0.003, 8.006, 23.271], [-0.17, 9.913, 19.812], [1.146, 6.254, 23.691], [2.803, 1.293, 17.854], [1.146, 2.761, 23.684], [2.642, 7.318, 17.641], [3.088, 2.819, 19.955], [3.852, 5.914, 16.81], [2.582, 6.259, 22.159], [7.832, 9.759, 22.169], [3.949, 2.76, 23.629], [7.117, 6.059, 18.0], [6.39, 2.759, 23.688], [8.354, 4.32, 18.022], [4.972, 6.534, 18.699], [7.834, 2.759, 22.167], [9.322, 8.233, 19.48], [2.581, 2.761, 22.154], [5.98, 4.281, 18.901], [7.505, 8.121, 18.075], [9.244, 8.006, 21.686], [-0.221, 8.502, 17.69], [0.388, 6.728, 17.208], [3.833, 0.792, 19.427], [3.991, 8.008, 21.677], [2.255, 0.63, 14.559], [6.863, 2.757, 16.263], [4.828, 9.429, 18.729], [2.786, 6.722, 13.207], [6.395, 4.765, 14.608], [4.011, 3.709, 12.515], [9.412, 3.381, 15.77], [5.827, 1.788, 14.804], [7.861, 9.782, 14.294], [8.952, 6.304, 16.724], [8.381, 6.835, 14.825], [1.247, 10.111, 17.368]]}, "run_times": ["melt and quench of 2 cells with the learned potential PET-MAD, 64 runs (156 atoms): 1,989 to 6,281 s each on 4 vCPUs (AMD EPYC, Intel Xeon).", "r²SCAN relaxation, 124 runs (156 atoms): 122 to 889 s each on 16 vCPUs (AMD EPYC, Intel Xeon).", "HSE06 single point, 4 runs (156 atoms): 450 to 810 s each on 16 vCPUs (AMD EPYC, Intel Xeon)."]}